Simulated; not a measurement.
{"material": "Ruddlesden–Popper Sr₅Ti₄O₁₃, as a (001) film clamped to the lattice of SrMoO₃", "wanted": "its permittivity, soft modes and gap, as a capacitor's dielectric", "series": ["Ruddlesden–Popper Srₙ₊₁TiₙO₃ₙ₊₁, as a (001) film clamped to the lattice of SrMoO₃: n changes", "Ruddlesden–Popper Sr₅Ti₄O₁₃, as a (001) film clamped to the lattice of an electrode: the electrode changes"], "method": "Plane-wave PAW DFT in VASP 6.6.1 (a patched build, r10), at 0 K and without spin, in a neutral periodic cell, Sr₁₀Ti₈O₂₆. It has a cutoff of 600 eV, mostly the GW potentials, a correction for Pulay stress, and 16 k-points, moved a quarter of a step off Γ. The learned potential PET-MAD searched for distortions from 33 shaken starts, and PBEsol relaxed its lowest 3 minima and went on from the lowest. Each functional relaxed the atoms and the lattice itself, and went on downhill wherever a vibration at Γ was unstable, alone or with a strain, whose stiffness was taken from the learned potential. So only distortions with this cell's period were tried. The film is a bulk cell with no surfaces, which can stretch and shear out of its plane. Its strain is counted from the stress-free cell's lattice in the same functional, made tetragonal at its own volume, and is positive in tension. The electrode gives only its lattice, which is relaxed in that functional without spin. The misfit is between the two crystals' lattices, each averaged to its ideal phase's symmetry. Force constants are by central differences: along all 129 directions in PBEsol, and along the soft and polar ones (26 in r²SCAN+rVV10 and 24 in the LDA) in the others, with PBEsol's between the rest. Optical permittivities and Born charges are by perturbation theory, which VASP doesn't have for meta-GGAs. So each permittivity that is labelled r²SCAN+rVV10 has that functional's structure and forces, but PBEsol's optical part and Born charges on that structure. For fields of 1 MV/cm, the atoms are relaxed at fixed strain under the field's forces on their zero-field Born charges, with the symmetry that the field leaves. Gaps are on a finer mesh through Γ. A hybrid's is for the r²SCAN+rVV10 structure, as PBEsol's gap there plus the hybrid's change from it on a coarse mesh. The dielectric-dependent hybrid is PBE0 with its share of exact exchange set to 1 over PBEsol's mean optical permittivity there.", "definitions": "Permittivities are relative and at fixed strain, for one domain with classical ions at 0 K, and have no part from moving walls, hopping defects or carriers. a, b and c are the conventional axes of the ideal Ruddlesden–Popper structure, as this cell deforms them. Where it shears them, values along a, b and c are along the three perpendicular directions that lie nearest to them. A mean is a third of the trace. A numerical range is for every force constant being 0.1 eV/Å² stiffer or softer, and a permittivity is given as over a value where a direction that carries a dipole is too flat to resolve. The permittivity between two fields is the change in electric displacement over the change in field, each applied to the relaxed cell. An axis's soft mode is the lowest transverse vibration that gives at least a tenth of the ions' permittivity along it, or else the one that gives most. Where several give about a tenth, a slight change in the forces can change which that is. Even with no strain, a film's plane can split equal vibrations, and so their share. A negative frequency is an imaginary one. A polar distortion is one that allows a polarisation which the ions on their ideal sites wouldn't, and may be only a dopant's off-centring. Shifts are from the nearest ideal sites, less the anions' mean shift. Their polarisation has no part from the electrons, and includes that of the atoms that move around a dopant or vacancy, which isn't ferroelectricity. Space groups hold within 0.012 Å, and coordinations are Hoppe's effective ones. A cell's framework is the bonds of the cations on Ti's sites, up to 1.3 times each one's mean length. The cell counts as its phase while it keeps most of the ideal framework's bonds, gains few others, and keeps roughly its shape, so it may be tilted, distorted, or rebuilt around a dopant.", "known_errors": ["Against measurements, where the first method is judged by marks that were set beforehand. In these checks alone, a cell with any polar distortion counts as having a 1/ε of 0, since none of the measured crystals is ferroelectric.", "1/ε of titanates and KTaO₃ at room temperature, in r²SCAN+rVV10, PBEsol and the LDA: 5 values are off by a mean 46%, 61% and 32%, or with signs −43%, −61% and −12% (mark 20%). That misses. Scored again afterwards, with each polar cell's own permittivity: 5 values are off by a mean 36%, 42% and 32%, or with signs −33%, −41% and −12%.", "1/ε of rutile, titanates and BaZrO₃ under 50 K, in r²SCAN+rVV10, PBEsol and the LDA: 6 values are off by a mean 32%, 49% and 31%, or with signs −27%, −49% and −2.7% (mark 20%). That misses.", "1/ε between undoped oxides or their axes, in r²SCAN+rVV10, PBEsol and the LDA: 20 changes are off by 23%, 24% and 26% of their mean size (mark 50%); the sign is right in 20, 20 and 20 of 20 (mark 80%). That passes. Scored again afterwards, with each polar cell's own permittivity: 20 changes are off by 24%, 26% and 26% of their mean size; the sign is right in 20, 19 and 20 of 20.", "Whether a crystal, alloy or strained film is ferroelectric when cold, in r²SCAN+rVV10, PBEsol and the LDA: it's right in 17, 15 and 17 of 19 (mark 80%). That passes.", "Anatase's soft mode under strain, with no measurement on strained rutile, in r²SCAN+rVV10, PBEsol and the LDA: 3 changes are off by 113%, 121% and 62% of their mean size (mark 50%); the sign is right in 3, 3 and 3 of 3 (mark 100%). That misses.", "SrTiO₃'s permittivity between ±1 MV/cm at room temperature, from a fit that is probably extrapolated, and which of two directions in rutile a field lowers more, in r²SCAN+rVV10, PBEsol and the LDA: 1 value is off by 39%, 54% and 17%, or with signs 39%, 54% and 17% (mark 30%); the sign is right in 1, 1 and 1 of 1 (mark 100%). That misses.", "Undoped oxides' soft modes at room temperature, in r²SCAN+rVV10, PBEsol and the LDA: 11 values are off by a mean 17%, 27% and 15%, or with signs −14%, −27% and −9% (mark 15%). That misses.", "Lattice constants from rutile to RuO₂, IrO₂ and SnO₂, in r²SCAN+rVV10, PBEsol and the LDA: 6 changes are off by 10%, 17% and 16% of their mean size (mark 20%); the sign is right in 6, 6 and 6 of 6 (mark 100%). That passes.", "Undoped oxides' lattice constants at room temperature, in r²SCAN+rVV10, PBEsol and the LDA: 12 values are off by a mean 0.2%, 0.3% and 1.2%, or with signs −0.2%, −0.3% and −1.2% (mark 0.5%). That passes.", "Undoped oxides' optical permittivity, which for the first method is PBEsol's on its structure, in r²SCAN+rVV10, PBEsol and the LDA: 7 values are off by a mean 15%, 16% and 15%, or with signs 15%, 16% and 15% (mark 10%). That misses.", "Undoped oxides' gaps, mostly optical ones, in HSE06, the dielectric-dependent hybrid, r²SCAN+rVV10, PBEsol and the LDA: 18 values are off by a mean 8%, 6%, 29%, 42% and 40%, or with signs −2.6%, 3.0%, −29%, −42% and −40% (mark 10%); 11 changes are off by 38%, 20%, 38%, 48% and 43% of their mean size (mark 50%); the sign is right in 10, 11, 10, 9 and 10 of 11 (mark 80%). That passes.", "A ferroelectric cell's permittivity is that of one frozen domain. So a dopant or strain that makes it more polar can lower it here, and yet raise it at room temperature, by bringing the Curie point nearer. No such permittivity has a check against measurements.", "A finer k-mesh moved a soft mode's force constant by up to 0.1 eV/Å² in rutile, anatase and SrTiO₃, which is about 3% of a permittivity of 100, and 30% of one of 1,000. Equivalent axes can differ by as much. Four cases were repeated whole on finer meshes, which moved their gaps by under 1%.", "In the first 63 repeats in Quantum ESPRESSO, with other potentials, PBEsol's 1/ε differed by a median 3%. Soft crystals differed more: KTaO₃'s permittivity was about 330 here and 2,500 there, and BaO's 109 and 75.", "The learned potential slightly favours polar forms. Of the first 135 cells that were searched again from another seed, two ended lower, by 1 and 4 meV per formula unit. "], "doubts": ["Some of these results are doubtful; see the notes after them."], "static_permittivity_normal_to_the_film": {"r²SCAN+rVV10": 36.0, "PBEsol": 38.3, "LDA": 34.5}, "static_permittivity_along_a_b_c": {"r²SCAN+rVV10": [102, 102, 36.0], "PBEsol": [92.6, 92.6, 38.3], "LDA": [116, 116, 34.5]}, "mean_static_permittivity": {"r²SCAN+rVV10": 79.8, "PBEsol": 74.5, "LDA": 88.9}, "principal_static_permittivities": {"r²SCAN+rVV10": [36.0, 73.2, 130], "PBEsol": [38.3, 70.5, 115], "LDA": [34.5, 94.2, 138]}, "optical_permittivity_along_a_b_c": {"PBEsol on the r²SCAN+rVV10 structure": [5.55, 5.55, 5.6], "PBEsol": [5.53, 5.53, 5.58], "LDA": [5.64, 5.64, 5.64]}, "normal to the film": {"static_permittivity's_numerical_range": {"r²SCAN+rVV10": [35.5, 36.6], "PBEsol": [37.6, 40.2], "LDA": [33.9, 35.3]}, "permittivity_between_fields_of_±1_MV_per_cm": {"r²SCAN+rVV10": 35.9, "PBEsol": 38.3, "LDA": 34.5}, "polarisation_gained_in_each_field_uC_per_cm2": {"r²SCAN+rVV10": [3.09, 3.09], "PBEsol": [3.3, 3.3], "LDA": [2.96, 2.96]}, "energy_stored_in_each_field_J_per_cm3": {"r²SCAN+rVV10": [1.54, 1.54], "PBEsol": [1.65, 1.65], "LDA": [1.48, 1.48]}}, "soft_mode_along_a_b_c_per_cm": {"r²SCAN+rVV10": [116, 116, 173], "PBEsol": [56, 56, 167], "LDA": [50, 50, 176]}, "its_share_of_the_ions'_permittivity": {"r²SCAN+rVV10": [0.4, 0.4, 0.2], "PBEsol": [0.12, 0.12, 0.12], "LDA": [0.14, 0.14, 0.13]}, "the_cell's_lowest_and_highest_optical_vibration_per_cm": {"PBEsol": [44, 805]}, "gap_eV": {"r²SCAN+rVV10": 2.38, "PBEsol": 2.07, "LDA": 1.99, "HSE06": 3.53, "dielectric-dependent hybrid": 3.61}, "dielectric-dependent_hybrid's_share_of_exact_exchange": 0.18, "space_group": {"r²SCAN+rVV10": "Cmc2_1, with a polar distortion", "PBEsol": "Cmc2_1, with a polar distortion", "LDA": "Cmc2_1, with a polar distortion"}, "a_b_c_A": {"r²SCAN+rVV10": [3.961, 3.961, 35.467], "PBEsol": [3.951, 3.951, 35.363], "LDA": [3.919, 3.919, 34.999]}, "angles_deg": {"r²SCAN+rVV10": [90.0, 90.0, 90.0], "PBEsol": [90.0, 90.0, 90.0], "LDA": [90.0, 90.0, 90.0]}, "volume_per_formula_unit_A3": {"r²SCAN+rVV10": 278.23, "PBEsol": 276.03, "LDA": 268.78}, "mean_polar_shift_of_Ti_along_a_b_c_A": {"r²SCAN+rVV10": [-0.083, 0.083, 0.0], "PBEsol": [-0.088, 0.088, 0.0], "LDA": [-0.073, 0.073, 0.0]}, "polarisation_of_the_ions'_shifts_by_formal_charges_uC_per_cm2": {"r²SCAN+rVV10": 16.0, "PBEsol": 17.5, "LDA": 14.9}, "mean_angle_at_the_anions_that_join_octahedra_deg": {"r²SCAN+rVV10": 173.6, "PBEsol": 171.6, "LDA": 171.5}, "as_a_film": {"normal_along_a_b_c": [0.0, 0.0, 1.0], "electrode's_a_A": {"r²SCAN+rVV10": [3.961], "PBEsol": [3.951], "LDA": [3.919]}, "strain_of_a_that_sets_the_plane_percent": {"r²SCAN+rVV10": [1.75], "PBEsol": [1.68], "LDA": [1.85]}, "mean_stress_in_the_plane_GPa": {"r²SCAN+rVV10": 4.2, "PBEsol": 3.4, "LDA": 4.5}, "energy_over_the_stress-free_cell_meV_per_formula_unit": {"r²SCAN+rVV10": 141.2, "PBEsol": 103.5, "LDA": 150.2}}, "what_explains_them_in_r²SCAN+rVV10": {"by_element": {"Sr": {"mean_bond_A": 2.722, "shortest_bond_A": 2.461, "coordination": 10.3, "largest_shift_A": 0.11, "mean_PBEsol_born_charge_along_a_b_c_e": [2.49, 2.49, 2.64]}, "Ti": {"mean_bond_A": 1.952, "shortest_bond_A": 1.884, "coordination": 5.7, "largest_shift_A": 0.13, "mean_PBEsol_born_charge_along_a_b_c_e": [6.48, 6.48, 6.42]}, "O": {"largest_shift_A": 0.09, "mean_PBEsol_born_charge_along_a_b_c_e": [-2.95, -2.95, -2.99]}}, "framework's_bonds": {"ideal": 48, "lost": 0, "new": 0}, "valence_edge": {"over_the_mean_potential_at_the_oxygen_cores_eV": 122.14, "elements'_shares": {"O": 0.98}}, "conduction_edge": {"over_the_mean_potential_at_the_oxygen_cores_eV": 124.53, "elements'_shares": {"Ti": 0.91, "O": 0.06}}}, "changes": {"from": "Ruddlesden–Popper Sr₅Ti₄O₁₃, as a (001) film at 0% biaxial strain", "1000 over the static permittivity normal to the film": {"r²SCAN+rVV10": 7.2, "PBEsol": 6.6, "LDA": 6.4, "methods_agree_on_the_sign": "yes"}, "1000 over the mean static permittivity": {"r²SCAN+rVV10": 10.0, "PBEsol": 12.6, "LDA": 6.5, "methods_agree_on_the_sign": "yes"}, "the permittivity between fields of ±1 MV/cm normal to the film": {"r²SCAN+rVV10": -12.3, "PBEsol": -12.6, "LDA": -9.6, "methods_agree_on_the_sign": "yes"}, "the gap, in eV": {"r²SCAN+rVV10": 0.13, "PBEsol": 0.23, "LDA": 0.15, "HSE06": 0.15, "dielectric-dependent hybrid": 0.22, "methods_agree_on_the_sign": "yes"}}, "r²SCAN+rVV10_structure": {"cell_A": [[3.961, 3.961, 0.0], [3.961, -3.961, 0.0], [-1.981, -1.981, -17.733]], "fractional_positions": {"Sr": "0.2157 0.4945 0.4247; 0.1067 0.4897 0.2157; 0.0011 0.4885 0.0000; 0.7090 0.9945 0.4247; 0.2843 0.9945 0.5753; 0.6089 0.9897 0.2157; 0.3933 0.9897 0.7843; 0.4989 0.9885 0.0000; 0.7910 0.4945 0.5753; 0.8911 0.4897 0.7843", "Ti": "0.3364 0.4886 0.6718; 0.4454 0.4844 0.8910; 0.1636 0.9886 0.3282; 0.8354 0.9886 0.6718; 0.0546 0.9844 0.1090; 0.9456 0.9844 0.8910; 0.6646 0.4886 0.3282; 0.5544 0.4844 0.1090", "O": "0.0905 0.2550 0.6764; 0.0859 0.7550 0.6764; 0.1959 0.2572 0.8880; 0.1920 0.7572 0.8880; 0.2705 0.5080 0.5634; 0.4056 0.5105 0.7825; 0.4141 0.2550 0.3236; 0.5837 0.2549 0.6713; 0.3080 0.2572 0.1120; 0.6953 0.2574 0.8945; 0.2295 0.0080 0.4366; 0.7928 0.0080 0.5634; 0.0944 0.0105 0.2175; 0.8769 0.0105 0.7825; 0.0161 0.0112 0.0000; 0.4095 0.7550 0.3236; 0.5876 0.7549 0.6713; 0.3041 0.7572 0.1120; 0.6992 0.7574 0.8945; 0.9163 0.7549 0.3287; 0.9124 0.2549 0.3287; 0.8047 0.7574 0.1055; 0.8008 0.2574 0.1055; 0.7072 0.5080 0.4366; 0.6231 0.5105 0.2175; 0.4839 0.5112 0.0000"}}, "notes_on_the_results": {"doubts": ["In r²SCAN+rVV10, PBEsol and the LDA the cell is polar, so its permittivity may be a frozen ferroelectric's, and far from that at room temperature."]}, "run_times": ["a search with the learned potential PET-MAD, 3 runs (20 to 44 atoms): 86 to 276 s each on 16 vCPUs (AMD EPYC, Intel Xeon).", "PBEsol relaxation in VASP, 9 runs (44 atoms): 623 to 1,420 s each on 32 vCPUs (AMD EPYC, Intel Xeon).", "PBEsol forces on displaced atoms in VASP, 24 runs (44 atoms): 851 to 4,051 s each on 32 vCPUs (AMD EPYC, Intel Xeon).", "PBEsol relaxation in VASP (20 atoms): 813 s on 16 vCPUs (Intel Xeon).", "r²SCAN+rVV10 relaxation in VASP, 3 runs (44 atoms): 2,917 to 5,275 s each on 32 vCPUs (AMD EPYC).", "PBEsol permittivity and Born charges by perturbation theory in VASP, 3 runs (44 atoms): 4,051 to 7,466 s each on 32 vCPUs (AMD EPYC, Intel Xeon).", "r²SCAN+rVV10 forces on displaced atoms in VASP, 22 runs (44 atoms): 844 to 2,172 s each on 32 vCPUs (AMD EPYC, Intel Xeon).", "r²SCAN+rVV10 relaxation in VASP (20 atoms): 2,019 s on 16 vCPUs (AMD EPYC).", "r²SCAN+rVV10 relaxation under constant forces in VASP (44 atoms): 2,873 s on 32 vCPUs (AMD EPYC).", "r²SCAN+rVV10 levels on a fine mesh in VASP (44 atoms): 784 s on 32 vCPUs (AMD EPYC).", "PBEsol relaxation under constant forces in VASP, 2 runs (44 atoms): 748 to 1,427 s each on 32 vCPUs (AMD EPYC, Intel Xeon).", "PBEsol levels on a fine mesh in VASP, 3 runs (44 atoms): 337 to 693 s each on 32 vCPUs (AMD EPYC, Intel Xeon).", "LDA relaxation in VASP, 2 runs (44 atoms): 873 to 1,295 s each on 32 vCPUs (AMD EPYC, Intel Xeon).", "LDA forces on displaced atoms in VASP, 6 runs (44 atoms): 1,310 to 2,311 s each on 32 vCPUs (AMD EPYC).", "LDA relaxation in VASP (20 atoms): 934 s on 16 vCPUs (Intel Xeon).", "LDA permittivity and Born charges by perturbation theory in VASP (44 atoms): 5,562 s on 32 vCPUs (Intel Xeon).", "LDA relaxation under constant forces in VASP, 2 runs (44 atoms): 945 to 1,321 s each on 32 vCPUs (AMD EPYC).", "LDA levels on a fine mesh in VASP (44 atoms): 331 s on 32 vCPUs (AMD EPYC).", "HSE06 single point in VASP, 2 runs (44 atoms): 2,619 to 3,119 s each on 32 vCPUs (AMD EPYC).", "dielectric-dependent hybrid single point in VASP (44 atoms): 2,981 s on 32 vCPUs (AMD EPYC)."]}